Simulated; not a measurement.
{"formula": "Ag8Zn4In", "space_group": "C2/m", "property": "plasma frequency and Fermi velocity", "method": {"name": "r²SCAN", "program": "The DFT code and BoltzTraP2 26.3.1", "known_error": "In our tests on 28 metals, its plasma frequencies missed the measured ones by 13% in the median and were mostly too high, most of all in the magnets Fe and FeSn, at 1.7 and 2.6 times the measured."}, "notes": ["BoltzTraP2 interpolated the bands from 16663 irreducible k-points. The sums over the Fermi surface are at 300 K, without spin–orbit coupling. The plasma frequency is Drude's, unscreened. All electrons are taken to have one mean free path λ, which isn't calculated. Correlations that make electrons heavier are left out."], "values": {"plasma_frequency_eV": 7.52, "rms_fermi_velocity_1e5_m_per_s": 12.2, "resistivity_times_mean_free_path_1e-16_ohm_m2": 11.0, "lowest_plasma_frequency_eV": 7.01, "highest_plasma_frequency_eV": 7.81, "resistivity_times_mean_free_path_along_best_axis_1e-16_ohm_m2": 10.4, "resistivity_times_mean_free_path_along_worst_axis_1e-16_ohm_m2": 12.1}, "structure": {"cell": {"a": 9.156, "b": 4.218, "c": 11.334, "beta": 98.8}, "sites": [["Ag", "4i", 0.0725, 0, 0.7609], ["Ag", "4i", 0.2437, 0, 0.3202], ["Ag", "4i", 0.3149, 0, 0.0791], ["Ag", "4i", 0.4408, 0, 0.6075], ["Zn", "4i", 0.1431, 0, 0.5376], ["Zn", "4i", 0.3741, 0, 0.8315], ["In", "2a", 0, 0, 0]], "relaxed_in": "r²SCAN", "starting_structure": "a calculated one from the Alexandria database"}, "ground_state": {"method": "r²SCAN", "program": "dft", "energy_above_hull_meV_per_atom": 30, "magnetic_order": "none"}, "notes_on_the_results": {"notes": ["The plasma frequency is 7.81 eV at 13° from the normal to the ab plane, 7.72 along b and 7.01 at 13° from a, with a root mean square of 7.52. On their own k-mesh, these sums have 0.24 states per eV and atom at the Fermi level.", "The resistivity times λ is 10.4 × 10⁻¹⁶ Ω m² along b, 10.6 at 13° from [101] and 12.1 at 21° from a, with a harmonic mean of 11.0."]}, "run_times": {"this_property": ["r²SCAN single point with band energies, 43 runs (13 atoms, 225 k-points): from 14 s (bands at 111 k-points) to 96 s (bands at 383 k-points) on 16 vCPUs, summing to 26 min.", "BoltzTraP2, band interpolation and Boltzmann transport, 4 runs (13 atoms, 8 bands): from 16 s (111 irreducible k-points) to 29 s (2,093 irreducible k-points) on 4 vCPUs (Intel Xeon), summing to 80 s.", "BoltzTraP2, band interpolation and Boltzmann transport, 2 runs (13 atoms, 8 bands): 89 s (5,906 irreducible k-points) and 15 min (16,663 irreducible k-points) on 32 vCPUs (Intel Xeon).", "Together these used 16 vCPU-hours."]}}